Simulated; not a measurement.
{"material": "amorphous Si₆₅H₃₅ at 1.953 g/cm³", "nominal_atomic_percent": {"H": 35.0, "Si": 65.0}, "how_its_cells_were_made": "Learned potentials (NEPs) cooled 6 melts of about 132 atoms (starting temperature 2100 to 2300 K) at 4.5 to 20 K/ps, at the stated density. Of several coolings of each, the amorphous one of lowest energy was annealed by the learned potential PET-MAD. The amorphous ones were 6 from NEP89. VASP, in r²SCAN+rVV10 without spin, then relaxed each glass's atoms at 0 K. Springs hindered gas molecules from forming while it was hot. The density is an input. So fast a quench leaves far more dangling bonds than a real film has, and the composition may really crystallise or unmix.", "caution": "Some of these results are doubtful; see the notes after them.", "cells": 6, "density": {"method": "It's an input.", "g_per_cm3": 1.95}, "pressure": {"method": "The static pressure at that density, in r²SCAN+rVV10 by our DFT code.", "known_error": "It was within 1.5 GPa of VASP's in 19 films. It depends on the quench, and isn't a prediction of a deposited film's stress.", "gpa": 2.2}, "thermal_conductivity": {"method": "Calculated by the harmonic theory of Allen and Feldman, in r²SCAN+rVV10 without spin, by our plane-wave PAW DFT code. That relaxed each cell's atoms again at its volume, to 0.003 eV/Å, and found its force constants by perturbation theory, at 500 eV and the k-point (¼, ¼, ¼). They were interpolated to 4×4×4 wavevectors. The long-ranged forces of the Born charges are left out in every cell, where the filled and empty levels at that k-point, which may be a defect's, lie within 0.5 eV, and the levels there are smeared by 0.05 eV. A mode's diffusivity sums its couplings to the others by the heat flux, and we gave that sum's delta function a Gaussian's standard deviation of 1.1 meV, which is four spacings of the lower half of the modes. The modes have Bose–Einstein statistics, and the structure is frozen at every temperature. Anharmonicity, the long free paths of sound waves, any electrons' heat and a film's interfaces are left out.", "known_error": "It failed its check, and can read far too low. For 17 films of silicon nitride, silicon and carbon at room temperature, it gave a median 0.7 of the measured value, and 0.4 to 1.0 for eight in ten. It told them apart no better than one constant does. Hydrogenated silicon came out at a third of the measured value, and a bulk diamond-like carbon at under a tenth. Three carbon films read 0.8 to 1.5 at room temperature, and 0.4 to 0.9 at 100 K.", "numerical_tests": "In tests on ten networks' cells, more k-points moved the value at 300 K by 1% or less, and the Born charges' forces by up to 3%. Twice the atoms raised silicon's by 11%. VASP's force constants, with our own sum, agreed within about 1% in one cell.", "cautions": ["Some of these results are doubtful; see the notes after them."], "at_300_k_w_per_m_k": 0.499, "its_standard_error_over_the_cells": 0.01, "by_cell_at_300_k_w_per_m_k": {"1": 0.466, "2": 0.537, "3": 0.488, "4": 0.499, "5": 0.509, "6": 0.495}, "thermal_diffusivity_at_300_k_mm2_per_s": 0.295, "by_temperature_w_per_m_k": {"100 K": 0.311, "150 K": 0.394, "200 K": 0.445, "250 K": 0.478, "300 K": 0.499, "400 K": 0.524, "500 K": 0.537, "600 K": 0.545}, "notes_on_the_results": {"cautions": ["In cell 2, halving or doubling the Gaussian changes the value at 100 K by 11%."]}}, "minimum_thermal_conductivity": {"method": "Cahill and Pohl's formula, for comparison, with the speeds of sound from Voigt's averages of VASP's r²SCAN+rVV10 elastic constants. For those a learned potential proposed how the ions follow a strain.", "known_error": "For 17 films, the value at 300 K was a median 0.75 of the measured one, and 0.55 to 1.5 for eight in ten. It told them apart no better than one constant does.", "longitudinal_and_transverse_speeds_km_per_s": [6.37, 3.6], "at_300_k_w_per_m_k": 1.0, "at_high_temperature_w_per_m_k": 1.2}, "thermodynamics": {"method": "Our harmonic sums over the same r²SCAN+rVV10 modes of our DFT code, at constant volume.", "known_error": "They weren't checked against measurements. They leave out anharmonicity, expansion, the glass transition and the configurational entropy.", "heat_capacity_j_per_g_k": {"100 K": 0.327, "150 K": 0.507, "200 K": 0.659, "250 K": 0.777, "300 K": 0.865, "400 K": 0.981, "500 K": 1.05, "600 K": 1.11}, "vibrational_entropy_at_300_k_j_per_k_and_mole_of_atoms": 15.9, "zero_point_energy_mev_per_atom": 111.0}, "vibrations": {"method": "Our sums over the same harmonic r²SCAN+rVV10 modes and Allen–Feldman diffusivities of our DFT code, with the cells pooled. A participation ratio is 1 where all atoms share a mode's energy equally.", "known_error": "They weren't checked against measurements. In four cells of various glasses, VASP's wavenumbers agreed within about 5 cm⁻¹ (root mean square). So small a cell describes the lowest band poorly, and overstates a localised mode's participation ratio.", "columns": ["per cent of the modes", "their mean diffusivity in mm²/s", "per cent of the conductivity at 300 K", "their mean participation ratio at Γ"], "by_wavenumber_per_cm": {"0 to 100": [5.4, 0.88, 24.7, 0.34], "100 to 200": [19.1, 0.45, 43.2, 0.38], "200 to 300": [8.0, 0.283, 10.6, 0.26], "300 to 400": [10.2, 0.231, 9.8, 0.32], "400 to 500": [17.6, 0.127, 8.1, 0.29], "500 to 600": [11.7, 0.055, 2.0, 0.14], "600 to 700": [9.5, 0.059, 1.4, 0.08], "700 to 800": [3.9, 0.025, 0.2, 0.04], "800 to 900": [1.7, 0.008, 0.0, 0.03], "900 to 1000": [1.2, 0.007, 0.0, 0.03], "1600 to 1700": [0.1, 0.0, 0.0, 0.01], "1800 to 1900": [0.1, 0.0, 0.0, 0.01], "2000 to 2100": [0.9, 0.001, 0.0, 0.01], "2100 to 2200": [7.6, 0.005, 0.0, 0.02], "2200 to 2300": [2.8, 0.005, 0.0, 0.02]}}, "notes_on_the_results": {"caution": ["Some or all of this glass's cells have partly unmixed, into domains about as wide as a cell. So the values can depend on the cell's size, and needn't be a uniform glass's."]}, "run_times": ["r²SCAN+rVV10 relaxation, perturbation theory and Allen–Feldman sums in our DFT code, 6 runs (131 to 132 atoms): 1,348 to 1,871 s each on 16 vCPUs (AMD EPYC)."]}